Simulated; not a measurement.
{"formula": "YAu2Sn", "space_group": "Fm-3m", "property": "optical response and colour of a metal", "method": {"name": "r²SCAN", "program": "dft", "known_error": "In our tests on 21 metals, its reflectance near 633 nm missed the measured one by 4 percentage points in the median, but by 19 to 28 in copper, TiN and AuAl₂, and in an earlier test by 38 in VN."}, "notes": ["The spectrum is that of independent particles, without local fields or spin–orbit coupling. The free electrons' damping isn't calculated, but taken as 0.1 eV. The transitions between bands are smeared by 0.1 eV, and their lifetimes, which would smooth peaks and dips, are left out.", "A reflectance is a flat surface's at normal incidence, and the colour is that of its mirror reflection in daylight. They and ε are means over polarisations. The film is free-standing and has that mean ε, and the sunlight is AM1.5G. The sphere is far smaller than the wavelength, and a value for a range is a mean over photon energy.", "r²SCAN puts the filled d bands of Au too high, so any transitions from them begin too low, in a true metal by some tenths of an eV.", "The lowest plasmon is taken as the first energy at which ε₁ rises through zero with an ε₂ under 2, or under 5 if that zero is sharp. The strongest peak of energy loss can lie far higher. Over 8 eV ε₁ often grazes zero, so the plasmon can be many eV wide, and another zero could have counted. Its energy hasn't been tested against measurement."], "values": {"unscreened_plasma_energy_of_free_electrons_eV": 6.72, "lowest_plasmon_eV": 12.57, "interband_onset_eV": null, "reflectance_percent": {"450 nm": 57, "550 nm": 68, "633 nm": 75, "650 nm": 77}, "permittivity_at_633_nm": {"ε1": -16, "ε2": 13}, "interband_ε2": {"0.5 eV": 20, "0.75 eV": 24, "1 eV": 35, "1.25 eV": 52, "1.5 eV": 38, "2 eV": 12, "3 eV": 7.8, "5 eV": 6.3}, "plasmonic_quality_−ε1/ε2_at_633_nm": 1.2, "colour_CIELAB": {"L*": 86, "a*": 0, "b*": 9, "C*": 9}, "sunlight_absorbed_by_an_opaque_piece_percent": 29, "daylight_through_a_10_nm_film_percent": 30, "absorption_of_a_small_sphere_in_water_um2_per_um3": {"400 to 700 nm": 22, "700 to 1350 nm": 2.9}, "mean_interband_ε2_from_800_to_2500_nm": 35}, "structure": {"cell": {"a": 6.999}, "sites": [["Y", "4a", 0, 0, 0], ["Au", "8c", 0.25, 0.25, 0.25], ["Sn", "4b", 0.5, 0.5, 0.5]], "relaxed_in": "r²SCAN", "starting_structure": "a calculated one from the Materials Project"}, "ground_state": {"method": "r²SCAN", "program": "dft", "energy_above_hull_meV_per_atom": 55, "magnetic_order": "none"}, "notes_on_the_results": {"notes": ["The mean ε₁ first rises through zero at 4.20 eV, but with an ε₂ of 8.0 that is too damped to count as a plasmon. The lowest zero that is sharp, or has little loss, is the plasmon at 12.57 eV.", "Up to 8 eV, the mean ε₂ of the transitions between bands has local peaks of 52 at 1.3 eV and 5.8 at 7.4 eV. It is already over 1 at 0.3 eV, the lowest energy that is looked at, so no onset is given. A clear window, in which it stays under 1 just above the plasmon, is looked for only where the plasmon lies under 5 eV.", "Between 0.5 and 5 eV, a small sphere of it in water absorbs with its most prominent peak at 4.00 eV, where its cross-section for each volume is 53 μm² per μm³ and ε is −1.3 + 7.5i. By 5 eV that cross-section has risen further, to 80. The sphere's plasmon needs ε₁ near −3.5 and a small ε₂."]}, "run_times": {"this_property": ["r²SCAN single point with independent-particle optics (4 atoms, 9×9×9 k-mesh, 62 bands, k·p interpolation between the k-points): 24 s on 4 vCPUs (AMD EPYC)."]}}